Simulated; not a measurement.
{"formula": "YCu2Al3", "space_group": "P6/mmm", "property": "relaxed structure and formation energy", "method": {"name": "r²SCAN", "program": "dft", "known_error": "On alloys and other crystals with few anions or none in our tests, it missed measured formation enthalpies by 0.05 eV per atom and volumes by 1.5% on average. Its competing phases and elements may have used any of our builds. Put on one zero, their energies agreed within 0.13 meV per atom in nine of ten, but about one magnetic run in fifty ended in another state."}, "notes": ["A learned potential took the relaxation's first steps, and DFT finished it. No distortion of lower symmetry was looked for, except any that an order of spins or orbitals brings, so the crystal may be unstable against one.", "The hull is built from a list of measured and predicted phases of these elements, in the same method. Most of those were relaxed by a learned potential and then loosely by DFT, which in a few left the potential's cell as it was.", "In our tests the cohesive energies of 22 transition metals missed by 0.4 eV per atom on average, and a compound carries its elements' errors in proportion.", "The states at the Fermi level are averaged over about 0.1 eV.", "The formation energy is relative to hcp Y (ferromagnetic in r²SCAN, unlike the real metal; the moments lower that metal by about 40 meV per Y atom), fcc Cu and fcc Al.", "Our list of phases has no other structure of this formula, so none was compared."], "values": {"formation_energy_eV_per_atom": -0.483, "energy_above_hull_meV_per_atom": 0, "cohesive_energy_eV_per_atom": 4.26, "band_gap_eV": 0.0, "states_at_fermi_level_per_eV_per_atom": 0.25, "unenhanced_sommerfeld_coefficient_mJ_per_K2_per_mol_of_atoms": 0.58, "density_g_per_cm3": 5.0, "volume_Å3_per_atom": 16.42, "magnetic_order": "none", "dimensions_of_bonding": 3, "is_polar": false, "nearest_neighbours_Å": {"Cu–Al": 2.53, "Y–Cu": 3.07}, "neighbours": {"Y": "6 Cu at 3.07 Å and 12 Al at 3.33 Å", "Cu": "6 Al at 2.53 Å, 3 Y at 3.07 Å and 3 Cu at 3.07 Å", "Al": "4 Cu at 2.53 Å, 4 Al at 2.66 Å and 4 Y at 3.33 Å [icosahedron]"}, "lowest_mixture_of_other_formulas": [{"formula": "YCu6Al5", "space_group": "Fddd", "share_of_atoms": 0.5, "formation_energy_eV_per_atom": -0.411, "structure_is_by_analogy": true}, {"formula": "Y3Cu2Al7", "space_group": "R-3m", "share_of_atoms": 0.5, "formation_energy_eV_per_atom": -0.539, "structure_is_from": "the Materials Project"}], "energy_above_that_mixture_meV_per_atom": -7}, "structure": {"cell": {"a": 5.317, "c": 4.025}, "sites": [["Y", "1a", 0, 0, 0], ["Cu", "2c", "1/3", "2/3", 0], ["Al", "3g", 0.5, 0, 0.5]], "relaxed_in": "r²SCAN", "before_relaxation": {"source": "a calculated one from the Open Quantum Materials Database", "space_group": "P6/mmm", "cell": {"a": 5.343, "c": 4.037}, "sites": [["Y", "1a", 0, 0, 0], ["Cu", "2c", "1/3", "2/3", 0], ["Al", "3g", 0.5, 0, 0.5]]}}, "notes_on_the_results": {"notes": ["The relaxed crystal is itself among the listed phases, one built by analogy with a form of TbCu₂Al₃.", "No lower state came from starting with parallel or opposed spins.", "Its electrons could fill whole bands, but these overlap the next by at least 1.80 eV."]}, "run_times": {"relaxation_and_ground_state": ["The learned potential PET-MAD, first guess at the structure, which DFT may not use (6 atoms): 16 s on 4 vCPUs (AMD EPYC).", "r²SCAN single point, 10 runs: from 6 s (6 atoms, 441 k-points, light settings) to 13 s (12 atoms, 245 k-points, spin-polarised, light settings) on 4 vCPUs (AMD EPYC), summing to 85 s.", "r²SCAN single point, 2 runs (12 atoms, spin-polarised, light settings): 9 s (240 k-points) and 10 s (216 k-points) on 16 vCPUs (AMD EPYC).", "r²SCAN relaxation (6 atoms, 441 k-points, 4 steps): 11 s on 4 vCPUs (AMD EPYC).", "r²SCAN relaxation (6 atoms, 1,200 k-points, 4 steps): 9 s on 16 vCPUs (AMD EPYC).", "r²SCAN single point with band energies (6 atoms, 640 k-points, bands at 192 k-points): 12 s on 4 vCPUs (AMD EPYC).", "Together these used 16 vCPU-minutes."]}}